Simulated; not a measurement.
{"what": "The passage of one Pt atom through monolayer 1H-TaS₂ with no defect.", "series": ["Metals through monolayer 1H-TaS₂ with no defect (the metal changes)", "Pt through openings in monolayer 1H-TaS₂ (the opening changes)", "Pt through sheets with no defect (the sheet changes)"], "method": "Plane-wave PAW DFT in our DFT code, with a smooth cutoff about 570 eV, Gaussian smearing of 0.1 eV, a dipole correction and a search for lower electronic states at each minimum and top. Structures, and every value that names no other method, are from rev-vdW-DF2 on a shifted 2×2 k-mesh, at its own lattice constant. The values of r²SCAN+rVV10, RPBE are single points at those structures, and not their own minima or saddles. RPBE has no dispersion. In our tests r²SCAN+rVV10 made cells of this sheet magnetic with no guest, which is probably false and makes that method's values noisy. Each value under energies includes the change that rev-vdW-DF2 gave on a shifted 4×4 k-mesh. The periodic cell is neutral, with one guest, and the sheet free-standing, with no substrate, metal film or field. Energies are static, with no zero-point or thermal terms, and with collinear spin and no spin–orbit coupling.", "search": "The learned potential PET-MAD-S 1.6 proposed the structures: it dropped the atom on up to ten spots of each face (or of one, where they're alike) and put it at 16 random places in the sheet, all within 2.5 Å of the cell's middle, and relaxed 14 ways through, of which 3 had their minima relaxed in DFT. The minima and tops given here were then relaxed in rev-vdW-DF2, with every atom free and the cell fixed, the tops by a climbing elastic band. The atom was also dropped on any of the usual sites that those lacked in rev-vdW-DF2 itself. The path is the lowest over all those hops, which may be joined through copies by symmetry. Hops that looked far lower than the highest weren't climbed. No path was tried on which the atom stays behind in place of one of the sheet's, so a lower route may exist.", "lab_check": "The barriers are unchecked, as we found no measured one for a metal's passage through a known opening. Against related measurements, mostly on supported sheets or bulk crystals, r²SCAN+rVV10 missed two of our marks. Taking a top under the free atom's energy plus 0.3 eV as passable, it gave 4 of 5 reported outcomes (3 of them inferred with DFT's help), but not the only one that was blocked, Au at bilayer silica. For K on graphene it gave a binding 46% (0.46 eV) stronger, and a height just over 7% lower, than those on graphite, against marks of 25% and 7%. It met our marks on 6 bond lengths in graphene's holes (1.2% off on average; 4 are EXAFS fits of N-doped carbon powders) and on adatoms' sites and magnetism (5 of 6 right, but not Co's site).", "known_errors": "The search can miss a lower path or minimum. A second one, with other random starts and twice the effort, moved 5 of 58 random cases' barriers by over 0.1 eV: one down by 0.4 eV (53%), and four up by 8 to 14%. Another learned potential led DFT to a barrier over 0.1 eV lower in 2 of 27 (by 4 to 5%), and to such a deeper minimum in 1 of 28 (by 7% of its binding). Cells about twice as large moved 10 barriers by 0.05 eV on average (1.5% of their mean, but 45% of the smallest), and their binding energies by up to 7%, though the cases that depend most on the k-mesh weren't among them. In 4 cases VASP, on the same structures, differed by up to 0.02 eV in the barrier (at most 8%) and up to 0.13 eV in the binding energy (29% of that one).", "definitions": "A minimum counts if the guest has pulled none of the sheet's atoms from its place, or else only where no other was found. A landing is the lowest such one that an atom dropped from that side relaxed into, which can lie within the sheet, or at which the proposed paths stopped at over 2.1 Å from the middle on that side, if the way from there has the same top. A barrier is the path's top over that landing, so it leaves out the energy to get away again afterwards. The binding energy is the free atom's and the empty sheet's, less that of the deepest minimum that counts, which needn't lie on the path. A height is over the sheet's middle plane, as that lies about the atom. The solid metal is fcc Pt.", "empty_sheet": {"cell": "Ta16S32", "unstrained_lattice_constant_A": 3.325, "faces_are_alike": true, "widest_straight_channel_radius_to_the_nuclei_A": 1.92, "cell_moment_muB": {"rev-vdW-DF2": 0.0, "r²SCAN+rVV10": 0.02, "RPBE": 0.05}, "work_function_of_the_upper_face_eV": 6.12}, "free_atom_moment_muB": {"rev-vdW-DF2": 2.0, "r²SCAN+rVV10": 2.0, "RPBE": 2.0}, "energies": {"barrier_from_above_eV": {"rev-vdW-DF2": 2.31, "r²SCAN+rVV10": 2.45, "RPBE": 2.49}, "binding_energy_eV": {"rev-vdW-DF2": 4.17, "r²SCAN+rVV10": 3.95, "RPBE": 2.99}, "top_over_the_free_atom_eV": {"rev-vdW-DF2": -1.73, "r²SCAN+rVV10": -1.28, "RPBE": -0.59}, "top_over_the_deepest_minimum_eV": {"rev-vdW-DF2": 2.44, "r²SCAN+rVV10": 2.66, "RPBE": 2.4}, "deepest_minimum_over_the_solid_metal_eV": {"rev-vdW-DF2": 1.74}, "top_over_the_solid_metal_eV": {"rev-vdW-DF2": 4.17}}, "agreement": {"barrier_from_above": "The 3 functionals span 0.18 eV (8% of rev-vdW-DF2's value), and agree on the sign.", "binding_energy": "The 3 functionals span 1.18 eV (28% of rev-vdW-DF2's value), and agree on the sign.", "top_over_the_free_atom": "The 3 functionals span 1.14 eV (66% of rev-vdW-DF2's value), and agree on the sign."}, "rates": {"about": "log₁₀ of the passages a second of an atom at the upper landing, by Arrhenius's law with an assumed, and not calculated, attempt frequency of 10¹³ per second. It leaves out getting away on the far side, and the atom's leaving by easier ways.", "at_100_C": {"rev-vdW-DF2": -18.2, "r²SCAN+rVV10": -20.1, "RPBE": -20.6, "spread_in_decades": 2.4}, "at_400_C": {"rev-vdW-DF2": -4.3, "r²SCAN+rVV10": -5.3, "RPBE": -5.6, "spread_in_decades": 1.3}}, "landing_from_above": {"height_A": 2.74, "nearest_neighbours_A": {"S": [2.34, 2.35, 2.35], "Ta": [2.77]}, "guest_hirshfeld_moment_muB": 0.0, "guest_bader_charge_e": 0.11, "largest_move_of_a_sheet_atom_A": 0.12, "cell_moment_muB": {"rev-vdW-DF2": 0.0, "r²SCAN+rVV10": 0.09, "RPBE": 0.0}, "work_function_of_the_upper_face_eV": 5.74}, "deepest_minimum": {"height_A": 1.56, "nearest_neighbours_A": {"S": [2.27, 2.27], "Ta": [2.47, 2.87, 2.87]}, "guest_hirshfeld_moment_muB": 0.0, "guest_bader_charge_e": -0.28, "sheet_bonds_opened": ["S–Ta from 2.48 to 3.54 Å", "S–Ta from 2.48 to 3.54 Å"], "largest_move_of_a_sheet_atom_A": 0.66, "cell_moment_muB": {"rev-vdW-DF2": 0.0, "r²SCAN+rVV10": 2.03, "RPBE": 0.99}, "work_function_of_the_upper_face_eV": 5.83}, "top_of_the_path": {"height_A": 1.04, "nearest_neighbours_A": {"S": [2.31, 2.31], "Ta": [2.54, 2.77, 2.83]}, "guest_hirshfeld_moment_muB": 0.0, "guest_bader_charge_e": -0.26, "sheet_bonds_opened": ["S–Ta from 2.48 to 3.22 Å", "S–Ta from 2.48 to 4.15 Å", "S–Ta from 2.48 to 3.66 Å", "S–Ta from 2.47 to 4.31 Å"], "sheet_bonds_made": ["S–Ta from 4.15 to 2.43 Å"], "largest_move_of_a_sheet_atom_A": 1.71, "cell_moment_muB": {"rev-vdW-DF2": 0.0, "r²SCAN+rVV10": 0.25, "RPBE": 0.0}, "work_function_of_the_upper_face_eV": 5.79, "energy_of_bending_the_sheet_alone_eV": 5.0}, "path": {"about": "From above to below, in rev-vdW-DF2, without the finer mesh. Energies count from the landing from above, and the images' include the smearing's entropy.", "steps": [{"minimum_eV": 0.0, "height_A": 2.74, "nearest_neighbours_A": {"S": [2.34, 2.35, 2.35], "Ta": [2.77]}}, {"hop": "not climbed, as it looked far lower than the highest"}, {"minimum_eV": -0.12, "height_A": 1.56, "nearest_neighbours_A": {"S": [2.27, 2.27], "Ta": [2.47, 2.87, 2.87]}}, {"hop": "climbed", "top_eV": 2.34, "images_height_A": [1.56, 1.7, 1.73, 1.65, 1.48, 1.04, 0.32, -0.15, -0.34], "images_eV": [-0.12, -0.11, 0.56, 1.67, 1.99, 2.34, 1.73, 0.85, 0.56], "images_cell_moment_muB": [0, 0, 0, 0, 0, 0, 0, 0, 0]}, {"minimum_eV": 0.55, "height_A": -0.34, "nearest_neighbours_A": {"S": [2.34, 2.39, 2.41, 2.43, 2.57], "Ta": [2.77, 2.9, 2.93]}}, {"hop": "not climbed, as it looked far lower than the highest"}, {"minimum_eV": -0.12, "height_A": -1.56, "nearest_neighbours_A": {"S": [2.27, 2.27], "Ta": [2.47, 2.87, 2.87]}}, {"hop": "not climbed, as it looked far lower than the highest"}, {"minimum_eV": 0.0, "height_A": -2.74, "nearest_neighbours_A": {"S": [2.34, 2.35, 2.35], "Ta": [2.77]}}], "higher_paths_tops_eV": [2.51, 2.57]}, "structures": {"about": "Cartesian positions in Å, from rev-vdW-DF2, of the guest and of 24 of the sheet's atoms about its way.", "cell": [[13.302, 0.0, 0.0], [-6.651, 11.52, 0.0], [0.0, 0.0, 17.0]], "empty": ["Ta 0.00 1.92 0.00", "S 1.66 0.96 1.57", "S 1.66 0.96 -1.57", "Ta -1.66 4.79 0.00", "S 0.00 3.84 1.57", "S 0.00 3.84 -1.57", "Ta 1.66 -0.96 0.00", "Ta 3.31 1.92 0.00", "Ta 1.65 4.79 0.00", "S 3.32 3.84 1.56", "S 3.32 3.84 -1.56", "S -4.99 0.96 1.57", "S -4.99 0.96 -1.57", "Ta -4.98 -0.96 0.00", "S -3.33 -1.92 1.57", "S -3.33 -1.92 -1.57", "Ta -3.33 1.92 0.00", "S -1.66 0.96 1.57", "S -1.66 0.96 -1.57", "S -3.32 3.84 1.57", "S -3.32 3.84 -1.57", "Ta -1.67 -0.96 0.00", "S 0.00 -1.92 1.57", "S 0.00 -1.92 -1.57"], "landing_from_above": ["Pt -0.01 1.91 2.73", "Ta -0.01 1.92 -0.04", "S 1.76 0.90 1.56", "S 1.67 0.95 -1.54", "Ta -1.72 4.77 0.00", "S 0.00 3.95 1.56", "S 0.00 3.85 -1.54", "Ta 1.61 -1.00 0.00", "Ta 3.32 1.97 0.00", "Ta 1.71 4.77 0.00", "S 3.35 3.86 1.59", "S 3.34 3.85 -1.60", "S -5.01 0.97 1.57", "S -4.99 0.95 -1.56", "Ta -4.96 -0.94 0.01", "S -3.33 -1.94 1.57", "S -3.33 -1.92 -1.56", "Ta -3.35 1.98 0.00", "S -1.77 0.90 1.56", "S -1.68 0.95 -1.53", "S -3.35 3.86 1.60", "S -3.33 3.85 -1.61", "Ta -1.62 -1.01 0.00", "S 0.00 -1.95 1.60", "S 0.00 -1.93 -1.61"], "deepest_minimum": ["Pt -0.84 2.41 1.59", "Ta 0.18 1.82 -0.58", "S 1.62 0.98 1.31", "S 1.88 0.83 -1.88", "Ta -1.72 4.81 0.29", "S 0.20 4.41 1.83", "S 0.03 3.97 -1.46", "Ta 1.68 -0.99 -0.14", "Ta 3.36 1.92 -0.14", "Ta 1.82 4.90 -0.01", "S 3.36 3.78 1.51", "S 3.36 3.85 -1.65", "S -5.12 0.94 1.66", "S -4.90 0.99 -1.45", "Ta -5.02 -0.96 0.03", "S -3.37 -2.02 1.55", "S -3.39 -1.92 -1.58", "Ta -3.37 1.96 0.29", "S -2.06 0.51 1.83", "S -1.76 0.87 -1.46", "S -3.48 3.93 1.80", "S -3.25 3.80 -1.37", "Ta -1.67 -1.15 -0.01", "S 0.07 -1.92 1.51", "S 0.00 -1.95 -1.65"], "top_of_the_path": ["Pt -1.15 2.41 1.38", "Ta 1.35 2.15 1.02", "S 1.66 0.47 2.47", "S 1.64 0.98 -1.03", "Ta -1.65 4.84 0.02", "S 0.20 4.24 1.79", "S 0.06 3.79 -1.44", "Ta 1.66 -1.08 0.35", "Ta 3.72 2.15 -0.92", "Ta 1.68 5.04 -0.28", "S 3.26 3.65 1.12", "S 3.32 4.13 -2.09", "S -5.35 0.90 1.54", "S -4.91 0.93 -1.61", "Ta -5.09 -1.02 -0.07", "S -3.52 -2.05 1.59", "S -3.29 -1.81 -1.55", "Ta -3.61 1.90 0.22", "S -2.35 0.56 2.05", "S -1.59 1.06 -0.88", "S -3.37 3.89 1.67", "S -3.27 3.75 -1.48", "Ta -1.77 -1.05 0.25", "S -0.09 -2.05 1.75", "S 0.00 -1.77 -1.35"]}, "run_times": ["relaxation with rev-vdW-DF2 in our DFT code (3 atoms): 9 s on 8 vCPUs (AMD EPYC).", "starting structures, relaxed by the learned potential PET-MAD-S 1.6 (48 atoms): 29 s on 4 vCPUs (AMD EPYC).", "rev-vdW-DF2 relaxations in our DFT code, with searches for lower electronic states, 12 runs (48 to 49 atoms): 63 to 508 s each on 16 vCPUs (AMD EPYC).", "a search for resting places and paths, by the learned potential PET-MAD-S 1.6 (49 atoms): 1,244 s on 8 vCPUs (AMD EPYC).", "rev-vdW-DF2 climbing elastic band in our DFT code, with a search for lower electronic states at its top, 3 runs (49 atoms): 617 to 1,198 s each on 16 vCPUs (AMD EPYC).", "single points in our DFT code, with searches for lower electronic states, by rev-vdW-DF2, r²SCAN+rVV10, RPBE, 5 runs (1 to 49 atoms): 348 to 3,181 s each on 16 vCPUs (AMD EPYC).", "single points in our DFT code, with searches for lower electronic states, by rev-vdW-DF2 (48 atoms): 197 s on 16 vCPUs (AMD EPYC).", "rev-vdW-DF2 relaxation of the solid metal in our DFT code (1 atoms): 13 s on 8 vCPUs (AMD EPYC)."]}